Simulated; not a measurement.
{"molecule": "AlH3", "what": "The cross section and rate for the ionisation of aluminium trihydride by electrons, with its polarisability, in the gas", "formula": "H3Al", "about": "Each species is calculated as one molecule in vacuum, in its lowest form found. Molecules are chosen to fill series, and some have never been made.", "series": ["The ions of MH3, in the gas", "The ions of AlH2X, in the gas", "The ions of AlX3, in the gas", "The ions of AlHₙ, in the gas", "The ions of AlH₃₋ₙMeₙ, in the gas", "The ions of AlH₃₋ₙEtₙ, in the gas", "The ions of AlH₃₋ₙ(iPr)ₙ, in the gas", "The ions of AlH₃₋ₙ(iBu)ₙ, in the gas", "The ions of AlH₃₋ₙ(tBu)ₙ, in the gas", "The ions of AlH₃₋ₙ(CF3)ₙ, in the gas", "The ions of AlH₃₋ₙ(vinyl)ₙ, in the gas", "The ions of AlH₃₋ₙ(SiH3)ₙ, in the gas", "The ions of AlH₃₋ₙFₙ, in the gas", "The ions of AlH₃₋ₙClₙ, in the gas", "The ions of AlH₃₋ₙBrₙ, in the gas", "The ions of AlH₃₋ₙIₙ, in the gas", "The ions of AlH₃₋ₙ(NCO)ₙ, in the gas", "The ions of AlH₃₋ₙ(NH2)ₙ, in the gas", "The ions of AlH₃₋ₙ(NMe2)ₙ, in the gas", "The ions of AlH₃₋ₙ(NEtMe)ₙ, in the gas", "The ions of AlH₃₋ₙ(NEt2)ₙ, in the gas", "The ions of AlH₃₋ₙ(OH)ₙ, in the gas", "The ions of AlH₃₋ₙ(OMe)ₙ, in the gas", "The ions of AlH₃₋ₙ(OEt)ₙ, in the gas", "The ions of AlH₃₋ₙ(OiPr)ₙ, in the gas", "The ions of AlH₃₋ₙ(SH)ₙ, in the gas"], "method": {"structure": "The lowest form found of the neutral, a singlet, from starts that the learned potential OrbMol-v2 proposed. It was relaxed in ωB97X-D3(BJ), in PySCF.", "cross_section": "The binary-encounter-Bethe (BEB) model of Kim and Rudd (Phys. Rev. A 50, 3954), a formula with no fitted constant, on the binding and kinetic energies of Hartree–Fock orbitals from PySCF 2.15.1. Those are in def2-TZVP. The level with the largest share (98%) of the orbital that ωB97X-D3(BJ)'s ion lacks is moved to ωB97M-V's vertical ionisation energy, as is any that lies above that, and the others keep Hartree–Fock's energies, which are often too deep. The rates depend strongly on those levels, so they're rougher than the peak. It's the total over all the ions that a collision gives, but leaves out excitation followed by autoionisation. Orbitals of like energies are listed together. Atoms beyond Ne have that basis uncontracted, and SBKJC core potentials, after Huo and Kim (Chem. Phys. Lett. 319, 576). Ionisation from those cores is left out.", "on_G₀W₀'s_levels": "The same sum, on ωB97X-D3(BJ)'s orbitals in that basis, with their binding energies from PySCF's G₀W₀ (density-fitted, by analytic continuation), and with no level moved. Each estimates a band of the photoelectron spectrum, without spin–orbit coupling, though beyond about 20 eV a real band often breaks up into satellites. Levels that DFT puts deeper than 40 eV only keep DFT's energies, and are marked so. A level's make-up is Löwdin's, in the free atoms' orbitals.", "dipole_and_polarisability": "ωB97M-V without its VV10 term, in PySCF, with all electrons in x2c-TZVPPall and diffuse functions. The polarisability is the electronic part alone, from the dipole in small static fields."}, "checks_against_measurements": ["On 13 measured peak cross sections of main-group molecules (etchants, CO2 and halides of Si, Ga, Ge and Sn), BEB on Hartree–Fock's levels is off by a mean of 1.54 Å² (20.6%), and it misses the limits that were set beforehand (20% in values, 50% in their differences, and 85% of those with the right sign). Its mean signed error is -9.8%, and its largest is 3.71 Å². Its differences between related molecules are 38% off, and 10 of the 11 that are clearly not zero have the right sign. On those 13, BEB on G₀W₀'s levels is off by 22.7%, and misses the limits too. On 7 more (alcohols, oxides of nitrogen and C2H2), which are too few to judge, the two are off by 12.5% and 20.6%, or 16.1% and 19.5% with a rough value for SiMe4.", "The rates, and the cross sections away from the peak, aren't checked.", "On 240 measured photoelectron bands up to 20 eV, of 50 small closed-shell molecules with no metal (matched in order), G₀W₀ is off by a mean of 0.24 eV (1.6%) and at most 1.0 eV, which passes the limit of 3% that was set beforehand. On 58 measured first bands of closed shells, many with heavy atoms, G₀W₀ is off by a mean of 0.15 eV (1.3%) and at most 0.5 eV, which passes the limit of 3% that was set beforehand. Radicals' aren't checked.", "On 16 measured polarisabilities (of hydrides, halides, three metallocenes and OsO4), ωB97M-V is off by a mean of 0.31 Å³ (3.6%), which passes the limit of 6% that was set beforehand, as do its trends. It had no case like this one, so this counts as unchecked."], "vertical_ionisation_energy_eV": {"ωB97M-V": 11.34, "PBE0-D3(BJ)": 11.14, "r²SCAN-D4": 11.01, "B2GP-PLYP-D3(BJ)": 11.29, "CCSD(T)": 11.44}, "Hartree–Fock_orbitals_[binding_eV,kinetic_eV,electrons]": [[11.8, 12.6, 4, "moved to the ionisation energy"], [15.5, 8.2, 2]], "BEB_cross_section_Å²": {"12 eV": 0.196, "15 eV": 1.08, "20 eV": 2.51, "30 eV": 4.07, "50 eV": 4.81, "70 eV": 4.69, "100 eV": 4.24, "200 eV": 3.03, "500 eV": 1.64, "1000 eV": 0.959}, "its_peak": {"eV": 54, "Å²": 4.81}, "BEB_rate_coefficient_for_Maxwellian_electrons_m³_per_s": {"kT = 2 eV": {"value": 1.5e-16, "with_the_methods'_highest_and_lowest_ionisation_energies": [1.4e-16, 1.8e-16]}, "kT = 3 eV": {"value": 1.3e-15, "with_the_methods'_highest_and_lowest_ionisation_energies": [1.3e-15, 1.5e-15]}, "kT = 5 eV": {"value": 8.6e-15, "with_the_methods'_highest_and_lowest_ionisation_energies": [8.3e-15, 9.5e-15]}, "kT = 10 eV": {"value": 4.1e-14, "with_the_methods'_highest_and_lowest_ionisation_energies": [4e-14, 4.4e-14]}}, "on_G₀W₀'s_levels": {"G₀W₀_levels_[binding_eV,kinetic_eV,electrons,make-up]": [[11.6, 12.8, 4, "67% H 1s, 30% Al 3p"], [15.0, 8.1, 2, "52% H 1s, 46% Al 3s"]], "BEB_cross_section_Å²": {"12 eV": 0.111, "15 eV": 0.95, "20 eV": 2.41, "30 eV": 3.97, "50 eV": 4.73, "70 eV": 4.62, "100 eV": 4.19, "200 eV": 3.0, "500 eV": 1.62, "1000 eV": 0.95}, "its_peak": {"eV": 54, "Å²": 4.74}, "BEB_rate_coefficient_for_Maxwellian_electrons_m³_per_s": {"kT = 2 eV": 1.3e-16, "kT = 3 eV": 1.2e-15, "kT = 5 eV": 8.1e-15, "kT = 10 eV": 4e-14}, "agreement": "Its first level, at 11.60 eV, is 2% above ωB97M-V's vertical ionisation energy. Its peak is 2% below that on Hartree–Fock's levels, and its rate at kT = 3 eV is 10% below theirs."}, "in_ωB97M-V": {"dipole_moment_D": 0.0, "mean_polarisability_Å³": 4.71}, "atoms_in_ωB97X-D3(BJ)_Å": "Al 0.000 0.000 0.000; H 0.310 0.948 -1.229; H 1.127 -0.303 1.070; H -1.437 -0.644 0.160", "run_times": ["ωB97X-D3(BJ) relaxations of a neutral species, with its vibrations, and its single points in four functionals and with spin–orbit coupling, and its ions at that structure, its Hartree–Fock orbitals and its dipole in small fields, in PySCF (4 atoms): 69 s on 4 vCPUs (AMD EPYC).", "ωB97X-D3(BJ) single points of a neutral and its cation, with the neutral's Hartree–Fock orbitals and G0W0 levels, in PySCF (4 atoms): 11 s on 4 vCPUs (Intel Xeon)."]}